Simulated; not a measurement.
{"formula": "U2OsC2", "space_group": "I4/mmm", "property": "phonon-limited electrical resistivity", "method": {"name": "An attempt at harmonic phonons and their coupling to each spin's electrons by linear response in PBEsol, without spin–orbit coupling", "program": "dft", "known_error": "It leaves out magnons and disorder of the spins, and in our tests it gave 0.24 to 0.79 times the measured resistivities of seven magnets that are ordered at 300 K, and Fe's current a polarisation of 21%, against 77% measured in a film (arXiv:2412.20531), but no crystal in those tests has f electrons among its bands."}, "notes": ["It's in PBEsol since we don't run r²SCAN's linear response on magnets.", "The remaining notes are on the crystal's structure and ground state.", "A partly filled 5f shell has several states in r²SCAN, and a calculation can end in one that is up to 0.1 eV per atom above the lowest, with another gap and another ranking of the magnetic orders. In our tests, r²SCAN's volumes for metals with moments on uranium ran from 4% too small to 7% too large. In our tests against measurement, r²SCAN bound uranium's carbides too weakly, by 0.05 to 0.3 eV per atom, and most where they have least carbon.", "DFT can miss strong correlation in the 5f bands of uranium, so the real states at the Fermi level may be quite different.", "r²SCAN can give a metal moments that are too large, or that the real one lacks, and can choose the wrong order."], "caution": "The crystal's structure or ground state is in some doubt; see the notes after the results.", "structure": {"cell": {"a": 3.447, "c": 12.665}, "sites": [["U", "4e", 0, 0, 0.3544], ["Os", "2a", 0, 0, 0], ["C", "4e", 0, 0, 0.17]], "relaxed_in": "r²SCAN", "starting_structure": "a calculated one from the Materials Project"}, "values": {"resistivity_300K_microohm_cm": null}, "ground_state": {"method": "r²SCAN", "program": "dft", "energy_above_hull_meV_per_atom": 0, "magnetic_order": "antiferromagnetic"}, "notes_on_the_results": {"notes": ["No value is given. PBEsol loses its moments, so the response would be of another state than the ground state's. Either state may be the real one. PBEsol treats the f electrons of U as ordinary band electrons, which is wrong where they are nearly localised.", "The remaining notes are on the crystal's structure and ground state.", "The ground state's moments on uranium are the spins alone, without the orbital moments that spin–orbit coupling brings. The real moments on uranium, and their order, may be quite different, and in many such metals they vanish.", "Spin–orbit coupling takes the ground state's density of states at the Fermi level from 0.41 to 0.58 per eV per atom. So large a change may come from a sharp peak, and is then unreliable."]}, "run_times": {"this_property": ["PBEsol single point, 3 runs (10 atoms): from 10 s (64 k-points, spin-polarised) to 39 s (600 k-points, spin-polarised) on 4 vCPUs, summing to 66 s.", "PBEsol relaxation (10 atoms, 256 k-points, spin-polarised, 8 steps): 5.9 min on 4 vCPUs (Intel Xeon Platinum 8488C).", "Together these used 28 vCPU-minutes."]}}